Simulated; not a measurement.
{"what": "Modifying a surface, as before an etch: O replaced by 2 F, on bare wurtzite ZnO(10-10)", "coverage": "6 exchanges in the cell, which is 4.5 per nm², or 3/4 for each (1×1) cell of the unreconstructed face", "series": "The coverage changes, through 1, 2, 4, 6, 8 and 12 in the cell.", "method": "Plane-wave PAW DFT in our DFT code, with a smooth cutoff centred on 570 eV, a Γ-centred 2×2 mesh, a dipole correction, and Gaussian smearing of 0.02 eV, extrapolated to zero. Slabs and gases were relaxed in r²SCAN+rVV10. RPBE, rev-vdW-DF2 and HSE06 are single points on the r²SCAN+rVV10 structures and lattice, and of those only rev-vdW-DF2 has dispersion. The cell keeps the untreated lattice, so a modified layer can be strained. Energies have no zero-point, thermal or spin–orbit terms, and none is a barrier. Each slab's energy had a search for lower electronic states, spin-polarised ones included (a lighter one in HSE06). Each gas is the lowest of a few shapes, in each functional's own lowest spin, which needn't be the measured ground state.", "starting_surface": "Zn₆₄O₆₄, over 134.1 Å². The slab was cut from the bulk crystal, with 4 bilayers, of which the lowest 2 are held. Its back is bare and relaxed.", "search": "Basin hopping with short anneals, on the learned potentials PET-MAD-XS and PET-MAD-S (1.6), which have no spin, tried 16,297 structures, with the added atoms on the surface, in its bonds and beneath it. From the lowest, 200 more were tried on another learned potential. The lowest structures at a lower coverage (repeated at other sites) and with other added elements were also tried here, first on a learned potential. The surface's own atoms could move, but none was added or lost beyond the exchange, which fixes only the net composition. A structure didn't count if a molecule had come off, if two like added atoms had bonded, if one lay among the held atoms, or if it stood over 6 Å above the starting top. DFT calculated 19 of them and relaxed 19, with PET-MAD-S choosing the optimiser's steps. The lowest in this cell needn't be the real surface's form, nor one that it can reach.", "known_errors": "This surface's values haven't been checked against measurements. On elemental metals, r²SCAN+rVV10 overbound 14 measured adatoms by a mean 12% of their bonds (0.41 eV), and RPBE erred by 5%. Against nine measured enthalpies of reactions among main-group gases, the bare electronic energies were off by a mean 2% (0.16 eV) in r²SCAN+rVV10, 8% in RPBE, 5% in rev-vdW-DF2 and 2% in HSE06. Against four of tungsten's fluorides, which also lack spin–orbit coupling, r²SCAN+rVV10 overbound by a mean 7% (0.9 eV). Removal energies haven't been checked against measurements, and aren't etch rates. They can jump by several eV between coverages, with how well the hole heals. Of about 1,600 whose remaining atoms another calculation also reached, a fifth were over 10% lower with the rest in its lowest known form. RPBE's removal energies can be far below the others'. In one test each on Si, TiN and HfO₂, relaxing the slabs in RPBE at its own volume raised them by 1, 5 and 19% (up to 0.65 eV), which closed under a fifth of that difference. A second search, twice as hard and from another seed, ended over 0.05 eV a cell above or below the first in 3 of 78 plain overlayers, and in 33 of 76 rebuilt layers. Those 33 differed by a median 3% of the mean reaction energy (0.04 eV), and four by over 10%. On the same structures and one k-point, VASP differed from our DFT code by a mean 0.7% in both 173 reaction energies (0.01 eV) and 100 removal energies (0.03 eV). Lower structures can still have been missed. A rebuilt layer's shift of levels depends on the structure that its search ended in, which all the methods share. In 76 such layers a second search moved it by a mean 22% (0.24 eV) in r²SCAN+rVV10, and by up to 2 eV, with a change of sign. It moved 78 plain overlayers' shifts by a mean 4%, and seven of those by 0.05 to 0.5 eV.", "lowest_structure_in_r²SCAN+rVV10": "Back bonds broken in the cell, besides those of the atoms that were exchanged: 0. Added atoms that lie beneath a neighbour: 2. Atoms other than H, N, O, S and halogens that lie over 1.2 Å from the starting places that they best match: 1 Zn (up to 1.4 Å). A structure with no broken back bond, and no added atom beneath a neighbour, is within 0.01 eV for each added atom, which is too near to rank.", "reaction_energies_eV (negative is downhill)": [{"reaction": "O(surface) + 2 HF(g) → 2 F(surface) + H₂O(g)", "mean_from_the_starting_surface": {"r²SCAN+rVV10": -1.61, "RPBE": -1.22, "rev-vdW-DF2": -1.34, "HSE06": -1.44}, "methods_on_its_sign": "they agree", "mean_from_4_to_6_in_the_cell": {"r²SCAN+rVV10": -1.41, "RPBE": -0.92, "rev-vdW-DF2": -1.1, "HSE06": -1.2}}, {"reaction": "O(surface) + F₂(g) → 2 F(surface) + 1/2 O₂(g)", "mean_from_the_starting_surface": {"r²SCAN+rVV10": -4.75, "RPBE": -4.26, "rev-vdW-DF2": -4.34, "HSE06": -4.64}, "methods_on_its_sign": "they agree"}], "taking_off_an_atom": {"about": "The energy to take one atom of the surface into the gas, alone or with ligands from within 5 Å. PET-MAD-S ranked up to 12 unlike atoms that have enough within that reach, mostly with only their own and the nearest others, and DFT relaxed what the easiest of those left behind. That had no further search, so each value is an upper bound on its reaction's energy in this cell. A lone atom was taken from a modified site. Bonds and moves are net changes, since a like atom can drop into the hole. Only these products were tried.", "from_this_surface": [{"leaves_as": "ZnF₂(g)", "its_unpaired_electrons_in_r²SCAN+rVV10": 0, "energy_eV": {"r²SCAN+rVV10": 3.78, "RPBE": 2.05, "rev-vdW-DF2": 3.07, "HSE06": 2.96}, "methods_on_the_sign": "they agree", "bonds_cut": {"Zn–O": 2, "Zn–F": 4}, "net_bonds_gained_by_the_rest": {"Zn–F": 1}, "its_ligands": "It had 2 of its 2 ligands already.", "atoms_tried": 12, "largest_move_of_the_rest_Å": 1.16}]}, "the_modified_layer": {"about": "All in r²SCAN+rVV10, as means over each group. For the surface's own atoms, two numbers are the values before and after the modification. Bonds are judged by distance. A back bond joins two of the starting surface's atoms, other than H and terminal groups, and counts as broken once it's 25% longer or another atom has gone into it. ICOHP (more negative for a stronger covalent bond, and not a bond energy) and the bond order ICOBI come from our DFT code's own, still provisional projection, and compare only between bonds of the same elements. Bader's charges are left out where their basins are in doubt. Löwdin's depend on the projection, and show only trends.", "added_atoms": [{"atoms": "5 F, bonded to 3 Zn", "height_over_those_Å": 0.54, "Bader_charge_e": -0.78, "Löwdin_charge_e": -0.73, "F–Zn": {"length_Å": 2.046, "range_Å": [1.96, 2.18], "ICOHP_eV": -1.2, "ICOBI": 0.13}}, {"atoms": "5 F, bonded to 2 Zn", "height_over_those_Å": 1.2, "Bader_charge_e": -0.75, "Löwdin_charge_e": -0.72, "F–Zn": {"length_Å": 1.962, "range_Å": [1.91, 2.03], "ICOHP_eV": -1.61, "ICOBI": 0.19}}, {"atoms": "2 F, bonded to 3 Zn, with at least one of those over 0.6 Å above it", "height_over_those_Å": -0.52, "Bader_charge_e": -0.78, "Löwdin_charge_e": -0.73, "F–Zn": {"length_Å": 2.041, "range_Å": [1.94, 2.14], "ICOHP_eV": -1.17, "ICOBI": 0.12}}], "lowest_and_highest_added_atom_over_the_starting_top_Å": [-3.04, 1.41], "mean_distance_to_the_nearest_like_added_atom_Å": {"F": 2.86}, "the_surface's_atoms": [{"atoms": "12 Zn, bonded to 1 F of the added atoms", "rise_Å": 0.05, "Bader_charge_e": [1.28, 1.32], "change_of_Löwdin_charge_e": 0.02, "back_bonds_an_atom": {"before": 3.8, "kept": 3.0, "lost_in_the_exchange": 0.8}, "kept_back_bonds": {"to": "O", "length_Å": [1.952, 1.946], "ICOHP_eV": [-2.1, -2.16], "ICOBI": [0.265, 0.278]}}, {"atoms": "4 Zn, bonded to 2 F of the added atoms", "rise_Å": 0.21, "Bader_charge_e": [1.26, 1.37], "change_of_Löwdin_charge_e": 0.05, "back_bonds_an_atom": {"before": 3.2, "kept": 2.0, "lost_in_the_exchange": 1.2}, "kept_back_bonds": {"to": "O", "length_Å": [1.936, 1.944], "ICOHP_eV": [-2.08, -2.14], "ICOBI": [0.268, 0.288]}}, {"atoms": "2 Zn, bonded to 3 F of the added atoms", "rise_Å": 0.51, "Bader_charge_e": [1.24, 1.42], "change_of_Löwdin_charge_e": 0.07, "back_bonds_an_atom": {"before": 3.0, "kept": 2.0, "lost_in_the_exchange": 1.0}, "kept_back_bonds": {"to": "O", "length_Å": [1.912, 2.043], "ICOHP_eV": [-2.2, -1.71], "ICOBI": [0.288, 0.23]}}, {"atoms": "1 Zn, bonded to 5 F of the added atoms", "rise_Å": 1.36, "Bader_charge_e": [1.29, 1.49], "change_of_Löwdin_charge_e": 0.08, "back_bonds_an_atom": {"before": 4.0, "kept": 1.0, "lost_in_the_exchange": 3.0}, "kept_back_bonds": {"to": "O", "length_Å": [1.969, 2.249], "ICOHP_eV": [-1.89, -1.07], "ICOBI": [0.217, 0.15]}}], "broken_back_bonds_in_the_cell": 0}, "levels_eV": {"about": "The edges are the highest filled and lowest empty levels on the mesh, from the vacuum over the top face. The whole slab's are often states of its untreated back. They are a thin slab's, which may be surface states, and aren't the bulk's ionisation energy or electron affinity.", "edges": {"r²SCAN+rVV10": {"before": {"whole_slab": [-5.91, -4.65]}, "after": {"whole_slab": [-7.2, -5.84]}}, "HSE06": {"before": {"whole_slab": [-6.7, -4.17]}, "after": {"whole_slab": [-8.1, -5.45]}}}, "rise_of_the_vacuum_level_over_the_held_atoms'_potential": {"r²SCAN+rVV10": 1.26, "RPBE": 1.25, "rev-vdW-DF2": 1.22, "HSE06": 1.37}}, "other_structures": {"others_that_r²SCAN+rVV10_relaxed_to_within_0.01_to_0.2_eV_a_cell": 7, "some_with_other_sites_or_bonds (which needn't be the next lowest)": [{"r²SCAN+rVV10_energy_above_this_one_eV_a_cell": 0.07, "added_atoms": "6 F bonded to 2 Zn; 6 F bonded to 3 Zn. Broken bonds of the surface's own: 0."}]}, "structure": {"about": "Relaxed in r²SCAN+rVV10, in Cartesian Å, and without its 48 deepest atoms.", "cell": [[12.903, 0.0, 0.0], [0.0, 10.392, 0.0], [0.0, 0.0, 29.0]], "added": ["F 4.62 6.39 12.73", "F 0.17 2.56 12.71", "F 9.79 7.69 12.67", "F 6.46 2.66 12.66", "F 1.63 6.29 12.59", "F 3.29 3.44 12.57", "F 4.86 9.62 11.22", "F 8.05 4.47 11.12", "F 11.28 9.65 11.11", "F 4.80 4.49 10.74", "F 1.74 4.38 10.67", "F 3.24 4.43 8.28"], "others": ["Zn 3.18 5.34 11.86", "Zn 1.65 2.49 11.48", "Zn 4.85 2.59 11.48", "Zn 11.55 2.69 11.38", "Zn 1.58 7.77 11.37", "O 1.59 9.65 11.36", "Zn 7.89 2.41 11.36", "Zn 8.28 7.93 11.34", "Zn 11.15 7.58 11.34", "O 11.32 4.57 11.30", "O 8.05 9.81 11.30", "Zn 4.86 7.60 11.27", "O 9.68 2.04 10.62", "O 3.25 1.84 10.49", "O 6.59 7.21 10.48", "O 12.79 7.18 10.44", "O 3.21 7.08 10.44", "Zn 12.87 5.22 10.44", "Zn 3.09 10.29 10.44", "Zn 9.59 0.08 10.42", "Zn 0.14 10.36 10.39", "Zn 9.82 5.14 10.36", "Zn 6.53 10.38 10.34", "Zn 6.49 5.32 10.28", "O 0.05 1.88 10.26", "O 6.33 1.91 10.25", "O 9.61 7.06 10.18", "Zn 3.22 2.40 8.63", "Zn 9.69 2.53 8.62", "Zn 3.21 7.70 8.61", "O 3.23 9.70 8.56", "O 9.68 9.80 8.55", "Zn 12.88 7.76 8.55", "Zn 6.48 7.78 8.53", "O 12.88 4.56 8.53", "O 9.67 4.48 8.51", "O 0.00 9.71 8.51", "O 6.44 9.73 8.50", "O 6.49 4.55 8.49", "Zn 0.01 2.58 8.47", "Zn 6.44 2.57 8.45", "Zn 9.68 7.83 8.42", "Zn 1.62 10.35 7.62", "Zn 11.31 10.39 7.62", "Zn 4.81 10.36 7.62", "Zn 11.27 5.17 7.62", "Zn 8.06 10.38 7.61", "O 4.84 7.15 7.61", "Zn 8.12 5.19 7.60", "O 1.61 7.15 7.59", "Zn 1.51 5.21 7.59", "O 8.09 1.96 7.59", "O 11.27 1.96 7.58", "Zn 4.94 5.22 7.57", "O 1.65 1.94 7.57", "O 4.80 1.95 7.56", "O 11.30 7.14 7.55", "O 8.05 7.15 7.55", "O 1.61 4.53 5.76", "O 1.61 9.73 5.76", "O 4.84 4.53 5.76", "O 4.84 9.73 5.76", "O 8.06 4.53 5.76", "O 8.06 9.73 5.76", "O 11.29 4.53 5.76", "O 11.29 9.73 5.76", "Zn 1.62 2.56 5.68", "Zn 1.62 7.75 5.68", "Zn 4.84 2.56 5.68", "Zn 4.84 7.75 5.68", "Zn 8.07 2.56 5.68", "Zn 8.07 7.75 5.68", "Zn 11.29 2.56 5.68", "Zn 11.29 7.75 5.68"]}, "run_times": ["r²SCAN+rVV10 relaxation of the starting surface in our DFT code, with other functionals' single points (128 atoms): 846 s on 16 vCPUs (AMD EPYC).", "r²SCAN+rVV10 relaxations of a gas in our DFT code, with other functionals' single points, 5 runs (2 to 3 atoms): 143 to 1,851 s each on 8 vCPUs (AMD EPYC, Intel Xeon).", "relaxations with the treatment undone, on the learned potential PET-MAD-S (1.6): 155 s on 16 vCPUs (AMD EPYC).", "HSE06 single points in our DFT code, from r²SCAN+rVV10's states, 2 runs (128 to 134 atoms): 46 to 71 s each on one H200.", "basin hopping on the learned potentials PET-MAD-XS and PET-MAD-S (1.6), 2 runs (134 atoms): 2,456 to 3,621 s each on 16 vCPUs (AMD EPYC, Intel Xeon).", "random changes to structures, with no calculation: 7 s on 4 vCPUs (AMD EPYC).", "relaxations with a learned potential, and not DFT, 4 runs (134 atoms): 1 to 26 s each on one shared H100.", "r²SCAN+rVV10 relaxations of a coverage's candidates in our DFT code, with other functionals' single points (134 atoms): 2,066 s on 16 vCPUs (AMD EPYC).", "r²SCAN+rVV10 relaxations of the surfaces that products leave behind, in our DFT code, with other functionals' single points (131 atoms): 939 s on 16 vCPUs (Intel Xeon)."]}